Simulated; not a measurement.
{"material": "Lu3Ni2Ge3", "space_group": "Cmcm (63)", "method": "Plane-wave PAW DFT in our DFT code, on a perfect, fully ordered crystal, which may really be disordered, or stable only at another pressure or temperature. The main method, r²SCAN, relaxed it at 0 K within its space group, and searched its primitive cell for a lower electronic or magnetic state. Its Fermi surface is in r²SCAN, PBEsol, LAK (the meta-GGA of Lebeda, Aschebrock and Kümmel), HSE06 and r²SCAN with spin–orbit coupling, all from that structure and any moments, with no further search. Spin–orbit coupling is left out unless it's named. The interpolated bands were cut into sheets at a row of energies, for a thermal mean at 295 K, and Chambers's formula was summed over the electrons' semiclassical orbits on them, without magnetic breakdown. Except in any section on phonons, the scattering isn't calculated. Every state is assumed to have either the same mean free path λ or the same relaxation time, whose size then cancels from the weak-field Hall coefficient. In r²SCAN with spin–orbit coupling the sheets are the program's coarser ones, since the run with the usual ones failed. The Hall tensors for assumed scattering in r²SCAN with spin–orbit coupling, at 295 K, and any bands' parts of them, come instead from further runs, in which our own code summed the weak-field limit of Chambers's formula over the sheets' triangles, with no orbits. Those sheets were cut at the usual accuracy, though in r²SCAN with spin–orbit coupling without the program's optional refinement.", "definitions": "The Hall tensor R is that of E = (R B) × J, and is negative for electrons. Its mean is a third of its trace. The Hall density is 1/|eR|, from that mean, and counts the carriers only for a single round pocket. ρλ is the resistivity times an equal path, and its mean is that of the mean conductivity. The Hall mobility is the size of the mean R over the mean resistivity, so in an anisotropic metal it mixes directions. It's left out where the anisotropy is extreme, or puts it above the mobility for every choice of axes. The ballistic conductance is per area of the named plane. x lies along a, y in the plane of a and b, and z at right angles to both.", "tests": "Our tests, as shares of a Hall tensor's largest component (or of 0.5e-10 m³/C, if that is more), for assumed scattering: in the main method, finer meshes and sheets moved about 4,000 metals' tensors at 0 K by a median 0.3%, about one in 100 by over 10%, and the worst by 56%. Our own sum over the triangles stands in for the orbits where the usual sheets failed, where ρλ differs over tenfold between directions, or where the tensors at 0 and 295 K lie very far apart. In PBEsol, VASP with BoltzTraP2 repeated 131 cells of up to 8 atoms within a median 2.5% for equal paths and 5% for equal times, though a tenth were over about 20% off, and the worst 73%. The finer settings moved the mean transverse magnetoresistance at 100 T nm by a median 0.3% of itself and up to 20%, where it's over 0.001%. HSE06's k-mesh is twice as coarse as the others', and neither it nor the phonons' meshes were tested.", "lab_check": "Our Hall coefficients missed their lab check, which was fixed beforehand for equal paths. In 15 nonmagnetic compounds at room temperature, two of them silicides and none an aluminide, the main method's differed from the measured ones by a median 59%, with one sign wrong, and 5 of 14 elements' signs were wrong too. For equal times the compounds' differed by 57%, with no sign wrong. With the phonons' own scattering they differed by 39%, with no sign wrong, in the 14 that gave a value. Most of the measurements are of films or were read off figures, and three doubtful ones were left out. Other studies of three of our worst misses, which we looked for only afterwards, differ from those used by up to tenfold and lie nearer to ours, so these figures may overstate our errors up to twofold.", "series": ["Crystals in Cmcm with 2+4 Ge, 2+4 Lu and 4 X in the primitive cell: Hall coefficients"], "doubts": ["Some of these results are doubtful; see the notes after them."], "with_the_phonons'_scattering": "Its phonons weren't calculated, so its stability is unchecked too.", "Hall_coefficient_at_295_K_for_assumed_scattering_1e-10_m3_C": {"r²SCAN": {"equal_mean_free_paths": {"field along a": -2.92, "field along b": 8.57, "field along c": 9.38, "mean": 5.01}, "equal_relaxation_times": {"field along a": -5.79, "field along b": 5.6, "field along c": 11.9, "mean": 3.91}}, "PBEsol": {"equal_mean_free_paths": {"field along a": -2.82, "field along b": 6.68, "field along c": 9.71, "mean": 4.53}, "equal_relaxation_times": {"field along a": -3.72, "field along b": 5.39, "field along c": 12.2, "mean": 4.64}}, "LAK": {"equal_mean_free_paths": {"field along a": -2.55, "field along b": 8.8, "field along c": 9.46, "mean": 5.24}, "equal_relaxation_times": {"field along a": -5.72, "field along b": 5.62, "field along c": 11.9, "mean": 3.94}}, "HSE06": {"equal_mean_free_paths": {"field along a": -4.49, "field along b": 11.1, "field along c": 9.51, "mean": 5.36}, "equal_relaxation_times": {"field along a": -7.58, "field along b": 7.56, "field along c": 11.8, "mean": 3.91}}, "r²SCAN with spin–orbit coupling": {"equal_mean_free_paths": {"field along a": -3.2, "field along b": 8.76, "field along c": 9.34, "mean": 4.96}, "equal_relaxation_times": {"field along a": -5.96, "field along b": 6.01, "field along c": 11.8, "mean": 3.95}}}, "its_mean_for_equal_paths": {"sign": "All 5 methods with a value have it positive, though they share that assumption.", "range_across_methods_1e-10_m3_C": 0.83, "as_percent_of_their_mean_size": 17.0}, "from_that_mean": {"r²SCAN": {"sign": "as of holes", "Hall_density_1e22_per_cm3": 1.25, "Hall_density_per_atom": 0.221, "Hall_mobility_for_each_nm_of_path_cm2_V_s": 1.72}, "PBEsol": {"sign": "as of holes", "Hall_density_1e22_per_cm3": 1.38, "Hall_density_per_atom": 0.245, "Hall_mobility_for_each_nm_of_path_cm2_V_s": 1.62}, "LAK": {"sign": "as of holes", "Hall_density_1e22_per_cm3": 1.19, "Hall_density_per_atom": 0.212, "Hall_mobility_for_each_nm_of_path_cm2_V_s": 1.78}, "HSE06": {"sign": "as of holes", "Hall_density_1e22_per_cm3": 1.16, "Hall_density_per_atom": 0.207, "Hall_mobility_for_each_nm_of_path_cm2_V_s": 1.81}, "r²SCAN with spin–orbit coupling": {"sign": "as of holes", "Hall_density_1e22_per_cm3": 1.26, "Hall_density_per_atom": 0.223, "Hall_mobility_for_each_nm_of_path_cm2_V_s": 1.69}}, "by_band_in_r²SCAN_for_equal_paths": {"about": "The bands near the Fermi level, upwards in energy, but for those with next to no part. Two that a screw axis sticks together on a face of the zone count as one.", "bands": [{"percent_of_the_conductivity": 5.2, "part_of_the_mean_Hall_coefficient_1e-10_m3_C": 2.13}, {"percent_of_the_conductivity": 30.0, "part_of_the_mean_Hall_coefficient_1e-10_m3_C": 2.59}, {"percent_of_the_conductivity": 64.7, "part_of_the_mean_Hall_coefficient_1e-10_m3_C": 0.363}, {"percent_of_the_conductivity": 0.1, "part_of_the_mean_Hall_coefficient_1e-10_m3_C": -0.07}]}, "magnetoresistance": {"about": "The rise of the resistivity in a field, in % and to no finer than 0.001, for equal paths. It depends only on the field times the path. A mean is over fields and currents along x, y and z. These values have no lab check.", "transverse_mean": {"r²SCAN": {"100 T nm": 1.2, "1000 T nm": 31.0}, "PBEsol": {"100 T nm": 1.2, "1000 T nm": 33.0}, "LAK": {"100 T nm": 1.2, "1000 T nm": 31.0}, "HSE06": {"100 T nm": 1.0, "1000 T nm": 28.0}, "r²SCAN with spin–orbit coupling": {"100 T nm": 2.6, "1000 T nm": 78.0}}, "longitudinal_mean": {"r²SCAN": {"100 T nm": 0.35, "1000 T nm": 6.3}, "PBEsol": {"100 T nm": 0.38, "1000 T nm": 7.5}, "LAK": {"100 T nm": 0.33, "1000 T nm": 6.0}, "HSE06": {"100 T nm": 0.22, "1000 T nm": 4.5}, "r²SCAN with spin–orbit coupling": {"100 T nm": 0.32, "1000 T nm": 6.2}}, "in_r²SCAN_at_100_T_nm": {"field along x": {"current along x": 0.21, "current along y": 0.51, "current along z": 2.0}, "field along y": {"current along x": 0.61, "current along y": 0.26, "current along z": 2.3}, "field along z": {"current along x": 0.8, "current along y": 0.8, "current along z": 0.58}}}, "Fermi_surface": {"r²SCAN": {"rho_lambda_1e-16_ohm_m2": {"along a": 21.2, "along b": 30.4, "along c": 43.8, "mean": 29.1}, "mean_speed_1e5_m_s": 4.52, "ballistic_conductance_1e15_S_m2": {"(001)": 0.201, "(100)": 0.319, "(010)": 0.257, "(110)": 0.309, "(101)": 0.309, "(011)": 0.235, "(111)": 0.301}}, "PBEsol": {"rho_lambda_1e-16_ohm_m2": {"along a": 20.9, "along b": 27.3, "along c": 44.1, "mean": 28.0}, "mean_speed_1e5_m_s": 4.1, "ballistic_conductance_1e15_S_m2": {"(001)": 0.201, "(100)": 0.325, "(010)": 0.274, "(110)": 0.318, "(101)": 0.315, "(011)": 0.251, "(111)": 0.31}}, "LAK": {"rho_lambda_1e-16_ohm_m2": {"along a": 21.6, "along b": 30.8, "along c": 42.8, "mean": 29.4}, "mean_speed_1e5_m_s": 4.66, "ballistic_conductance_1e15_S_m2": {"(001)": 0.203, "(100)": 0.315, "(010)": 0.255, "(110)": 0.304, "(101)": 0.305, "(011)": 0.233, "(111)": 0.297}}, "HSE06": {"rho_lambda_1e-16_ohm_m2": {"along a": 21.1, "along b": 33.1, "along c": 41.8, "mean": 29.6}, "mean_speed_1e5_m_s": 5.78, "ballistic_conductance_1e15_S_m2": {"(001)": 0.202, "(100)": 0.318, "(010)": 0.244, "(110)": 0.305, "(101)": 0.308, "(011)": 0.228, "(111)": 0.297}}, "r²SCAN with spin–orbit coupling": {"rho_lambda_1e-16_ohm_m2": {"along a": 21.1, "along b": 30.2, "along c": 46.1, "mean": 29.4}, "mean_speed_1e5_m_s": 4.47, "ballistic_conductance_1e15_S_m2": {"(001)": 0.193, "(100)": 0.319, "(010)": 0.256, "(110)": 0.308, "(101)": 0.308, "(011)": 0.233, "(111)": 0.301}}}, "at_0_K": {"Hall_coefficient_1e-10_m3_C": {"r²SCAN": {"equal_mean_free_paths": {"field along a": -2.67, "field along b": 5.78, "field along c": 7.84, "mean": 3.65}, "equal_relaxation_times": {"field along a": -6.09, "field along b": 4.92, "field along c": 11.7, "mean": 3.52}}}, "largest_change_of_a_component_with_finer_meshes_and_sheets_in_r²SCAN": {"equal_mean_free_paths": {"1e-10_m3_C": 0.009, "percent_of_the_largest_component": 0.1}, "equal_relaxation_times": {"1e-10_m3_C": 0.02, "percent_of_the_largest_component": 0.2}}}, "copper_calculated_likewise": {"Hall_coefficient_at_295_K_1e-10_m3_C": {"with_the_phonons'_scattering": {"r²SCAN": -0.399, "PBEsol": -0.389, "RPBE": -0.477}, "equal_mean_free_paths": {"r²SCAN": -0.357, "PBEsol": -0.358, "LAK": -0.35, "HSE06": -0.375}, "equal_relaxation_times": {"r²SCAN": -0.452, "PBEsol": -0.453, "LAK": -0.444, "HSE06": -0.472}}, "transverse_magnetoresistance_at_100_T_nm_percent": {"r²SCAN": 0.027, "PBEsol": 0.027, "LAK": 0.027, "HSE06": 0.028}}, "structure_in_r²SCAN": {"conventional_cell": {"lengths_A": [4.1224, 10.0378, 13.7413], "angles_deg": [90.0, 90.0, 90.0]}, "primitive_vectors_A": [[2.0612, -5.0189, 0.0], [2.0612, 5.0189, 0.0], [0.0, 0.0, 13.7413]], "fractional_sites": [["Lu", 0.8646, 0.1354, 0.25], ["Lu", 0.1354, 0.8646, 0.75], ["Lu", 0.5873, 0.4127, 0.1091], ["Lu", 0.4127, 0.5873, 0.6091], ["Lu", 0.5873, 0.4127, 0.3909], ["Lu", 0.4127, 0.5873, 0.8909], ["Ni", 0.7017, 0.2983, 0.6003], ["Ni", 0.2983, 0.7017, 0.1003], ["Ni", 0.7017, 0.2983, 0.8997], ["Ni", 0.2983, 0.7017, 0.3997], ["Ge", 0.1613, 0.8387, 0.25], ["Ge", 0.8387, 0.1613, 0.75], ["Ge", 0.8776, 0.1224, 0.0384], ["Ge", 0.1224, 0.8776, 0.5384], ["Ge", 0.8776, 0.1224, 0.4616], ["Ge", 0.1224, 0.8776, 0.9616]]}, "notes_on_the_results": {"doubts": ["In HSE06 the program warned of a possible lower state, with a gap or unpaired spins, though true metals can get that warning too. None was searched for.", "In r²SCAN its ρλ differs 2.1-fold between directions, so a polycrystal's Hall coefficient can lie far from this mean."]}, "run_times": ["r²SCAN relaxation of the crystal, with a search for lower electronic states, in our DFT code (16 atoms): 431 s on 32 vCPUs (AMD EPYC).", "r²SCAN Fermi sheets at 295 K, with their orbits in a magnetic field, in our DFT code (16 atoms): 456 s on 16 vCPUs (Intel Xeon).", "r²SCAN Fermi sheets at 0 K, with their orbits in a magnetic field, in our DFT code, 2 runs (16 atoms): 106 to 299 s each on 16 vCPUs (Intel Xeon).", "PBEsol Fermi sheets at 295 K, with their orbits in a magnetic field, in our DFT code (16 atoms): 270 s on 16 vCPUs (Intel Xeon).", "LAK Fermi sheets at 295 K, with their orbits in a magnetic field, in our DFT code (16 atoms): 244 s on 16 vCPUs (AMD EPYC).", "HSE06 Fermi sheets at 295 K, with their orbits in a magnetic field, in our DFT code (16 atoms): 393 s on 16 vCPUs (AMD EPYC).", "r²SCAN with spin–orbit coupling Fermi sheets at 295 K, with their orbits in a magnetic field, in our DFT code, in which at least one calculation stopped for want of memory: 2,689 s on 16 vCPUs (Intel Xeon).", "r²SCAN with spin–orbit coupling Fermi sheets at 295 K, with their orbits in a magnetic field, in our DFT code (16 atoms): 388 s on 16 vCPUs (Intel Xeon).", "r²SCAN with spin–orbit coupling Fermi sheets at 295 K, for the sum over their triangles, in our DFT code (16 atoms): 551 s on 16 vCPUs (Intel Xeon)."]}